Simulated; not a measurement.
{"formula": "NbNi3", "space_group": "Pmmn", "property": "electric field gradients and quadrupole couplings", "method": {"name": "r²SCAN", "program": "our DFT code", "known_error": "In our tests on 74 crystals, 83 quadrupole couplings of various elements lay typically 10% from the measured ones, and within 25% four times in five, though small ones can be far off."}, "notes": ["The gradients are for atoms at rest. Vzz is the tensor's principal value of largest size. A coupling is the size of eQVzz/h, for the isotope's tabulated quadrupole moment Q (Stone, IAEA, INDC(NDS)-0833, 2021). A site's number counts its element's sites in the structure's order."], "caution": "Some of these results are doubtful; see the notes after them.", "values": {"sites": {"Nb": {"Vzz_1e21_V_per_m2": 3.71, "asymmetry": 0.17, "Vzz_axis": "along b (towards a neighbouring Ni)", "isotope": "93Nb", "quadrupole_coupling_size_MHz": 28.7, "highest_NQR_line_MHz": 4.78}, "Ni1": {"Vzz_1e21_V_per_m2": 5.87, "asymmetry": 0.23, "isotope": "61Ni", "quadrupole_coupling_size_MHz": 23.0, "highest_NQR_line_MHz": 11.6}, "Ni2": {"Vzz_1e21_V_per_m2": -0.47, "asymmetry": 1.0, "isotope": "61Ni", "quadrupole_coupling_size_MHz": 1.84, "highest_NQR_line_MHz": 1.06}}}, "structure": {"origin_choice": 2, "cell": {"a": 4.214, "b": 5.065, "c": 4.513}, "sites": [["Nb", "2a", 0.25, 0.25, 0.1507], ["Ni", "2b", 0.25, 0.75, 0.1837], ["Ni", "4e", 0.25, 0.001, 0.6584]], "relaxed_in": "r²SCAN", "starting_structure": "a measured one from the Crystallography Open Database"}, "ground_state": {"method": "r²SCAN", "program": "our DFT code", "energy_above_hull_meV_per_atom": 0, "magnetic_order": "none"}, "notes_on_the_results": {"notes": ["By Löwdin's projections, Nb's d orbitals hold 4.48 electrons, and dxy + dx²−y² − (dxz + dyz)/2 − dz² is +0.07, with z along the axis of Vzz. These counts move charge from anions to cations, so they compare only between sites with like neighbours, and to about 0.03 electron. A positive imbalance makes Vzz more positive, but uneven p orbitals, which aren't counted, often outweigh it.", "The gradient at Ni1 and Ni2 is less sure than the known error says. In our repeats of gradients over 0.3 × 10²¹ V/m² that passed our other checks, our DFT code's and VASP's sizes differed by over a quarter at 17 of 48 sites of Ni and 12 of 44 of Ir, against 4% of all others.", "At Ni1 and Ni2, a coarser mesh of k-points may change the gradient by up to a quarter, or by 0.04 × 10²¹ V/m² where it is small.", "Where the asymmetry is near 1, Vzz's sign and axis say little."]}, "run_times": {"this_property": ["Our DFT code, r²SCAN single point with electric field gradients, 2 runs (8 atoms): 33 s (4,004 k-points) and 38 s (1,920 k-points) on 16 vCPUs (Intel Xeon).", "Our DFT code, r²SCAN single point (8 atoms, 896 k-points): 28 s on 4 vCPUs (AMD EPYC).", "Together these used 21 vCPU-minutes."]}}